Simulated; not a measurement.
{"formula": "C6H6CeNO8S", "space_group": "P-1", "property": "effective masses", "method": {"name": "r²SCAN+rVV10 without spin–orbit coupling or phonons, as the bare bands' conductivity masses, averaged over each edge's carriers at 300 K", "program": "The DFT code and BoltzTraP2 26.3.1"}, "notes": ["A carrier's mass is the harmonic mean over directions.", "The distance to the next band is the least at one k-point, among the states within 0.1 eV of the edge.", "A density-of-states mass is that of one band with both spins which would hold as many carriers.", "The moments are held in their order, which a real crystal may have lost at 300 K. Another order, even of nearly the same energy, can halve or double a heavy mass.", "Values are capped at 50 mₑ. A heavier mass is only rough, and the interpolation's noise can make it far too light.", "Coordinates of k are in the reciprocal axes of the conventional cell.", "The remaining notes are on the crystal's structure and ground state.", "r²SCAN leaves the 4f electron of trivalent Ce at the Fermi level, which can make an insulator a metal. A partly filled 4f shell has several states in r²SCAN, and a calculation can end in one that is up to 0.1 eV per atom above the lowest.", "Beside the open 4f shell of trivalent Ce, Eu or Yb, the gap in r²SCAN+rVV10 usually opens at the 4f levels, and was 4 to 8 times too narrow in our tests on five oxides.", "r²SCAN+rVV10 can choose the wrong magnetic order, or give one to a crystal that really has none."], "caution": "Some of these results are doubtful; see the notes after them.", "structure": {"cell": {"a": 6.576, "b": 7.275, "c": 10.302, "alpha": 77.25, "beta": 86.26, "gamma": 92.04}, "sites": [["N", "2i", 0.1999, 0.1264, 0.3545], ["H", "2i", 0.1451, 0.4618, 0.777], ["H", "2i", 0.1842, 0.8448, 0.3499], ["H", "2i", 0.2233, 0.4057, 0.3633], ["H", "2i", 0.2943, 0.3252, 0.6092], ["H", "2i", 0.2693, 0.742, 0.5898], ["H", "2i", 0.3115, 0.6109, 0.8023], ["Ce", "2i", 0.3289, 0.2337, 0.0146], ["C", "2i", 0.2142, 0.9421, 0.4131], ["C", "2i", 0.2356, 0.2637, 0.4216], ["C", "2i", 0.2729, 0.2159, 0.5542], ["C", "2i", 0.2587, 0.8904, 0.5448], ["C", "2i", 0.2837, 0.0269, 0.6188], ["C", "2i", 0.3236, 0.9806, 0.7635], ["O", "2i", 0.039, 0.7367, 0.0066], ["O", "2i", 0.1049, 0.635, 0.2394], ["O", "2i", 0.1428, 0.1729, 0.233], ["O", "2i", 0.2869, 0.4792, 0.7974], ["O", "2i", 0.2639, 0.0956, 0.8294], ["O", "2i", 0.3316, 0.8743, 0.0921], ["O", "2i", 0.3371, 0.5596, 0.0664], ["O", "2i", 0.4195, 0.8342, 0.8071], ["S", "2i", 0.1958, 0.701, 0.1031]], "relaxed_in": "r²SCAN+rVV10", "starting_structure": "a measured one from the Crystallography Open Database"}, "values": {"electron_mass_mₑ": 13, "electron_masses_by_direction_mₑ": {"at 6° from c": 5.3, "at 15° from [1−10]": 29, "at 11° from [110]": "over 50"}, "electron_density_of_states_mass_mₑ": 9.1, "effective_density_of_conduction_states_at_300_K_per_cm3": 6.9e+20, "conduction_bottom_at": "zone-boundary point k = (0.5, 0, 0)", "distance_to_the_next_conduction_band_of_its_spin_eV": 0.07, "distance_to_the_conduction_bottom_of_the_other_spin_eV": 0.01, "hole_mass_mₑ": "over 50", "hole_masses_by_direction_mₑ": {"at 2° from b": "over 50", "at 11° from [101]": "over 50", "at 26° from the normal to the bc plane": "over 50"}, "hole_density_of_states_mass_mₑ": 20, "effective_density_of_valence_states_at_300_K_per_cm3": 2.2e+21, "valence_top_at": "Γ", "distance_to_the_next_valence_band_of_its_spin_eV": 0.0, "distance_to_the_valence_top_of_the_other_spin_eV": 2.64}, "ground_state": {"method": "r²SCAN+rVV10", "program": "dft", "energy_above_hull_meV_per_atom": 206, "magnetic_order": "ferromagnetic", "kind_of_order_is_decided_in_this_method": false}, "notes_on_the_results": {"notes": ["Electrons, whose edge lies at the zone-boundary point k = (0.5, 0, 0): 5.32 mₑ at 6° from c, 28.8 at 15° from [1−10] and 89 at 11° from [110], with a harmonic mean of 12.8. Their density-of-states mass, that of one band with both spins which would hold as many carriers as all their valleys do, is 9.10 mₑ. At the edge's own wavevector, the next band of its spin lies 0.10 eV higher. Among the states within 0.1 eV of the edge, that vertical distance falls to about 0.07 eV. The other spin's edge lies about 0.01 eV higher.", "The valence band comes within 0.02 eV of its top at the zone-boundary point k = (0.5, 0, 0) too.", "Holes, whose edge lies at Γ: 160 mₑ at 2° from b, 810 at 11° from [101] and 1400 at 26° from the normal to the bc plane, with a harmonic mean of 360. Their band comes within 0.02 eV of that edge at the zone-boundary point k = (0.5, 0, 0), where the gap counts as direct. Their density-of-states mass, that of one band with both spins which would hold as many carriers as all their valleys do, is 19.6 mₑ. At the edge's own wavevector, the next band of its spin lies 0.05 eV lower. Among the states within 0.1 eV of the edge, that vertical distance falls to zero. The other spin's edge lies about 2.64 eV lower.", "The gap of these bands, 0.60 eV, is well under HSE06's, 2.82, so their edges may be other states than the real ones, or have other shapes.", "The conduction band may be cerium's 4f, which r²SCAN misplaces.", "The remaining notes are on the crystal's structure and ground state.", "The magnetic order is undecided, since the lowest states are too close to rank with confidence."], "on_the_method": {"known_error": "We have no test on magnets or on bands as narrow as its electrons' and holes', whose masses depend strongly on the functional, and whose real carriers often hop as small polarons."}}, "run_times": {"this_property": ["r²SCAN+rVV10 single point with band energies, 5 runs (46 atoms, 96 k-points, spin-polarised): from 5.8 min (bands at 61 k-points) to 9.2 min (bands at 302 k-points) on 32 vCPUs (AMD EPYC), summing to 36 min.", "BoltzTraP2, band interpolation and Boltzmann transport (46 atoms, 9 bands, 323 irreducible k-points): 3 s on 4 vCPUs (Intel Xeon).", "Together these used 19 vCPU-hours."]}}